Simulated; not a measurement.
{"formula": "FeNi6Zn2", "space_group": "P-62m", "property": "magnetic ground state among collinear orders", "method": {"name": "r²SCAN", "program": "dft", "known_error": "On metals of V to Ni other than oxides and halides in our tests, it told rightly whether a magnet has a net moment or is an antiferromagnet in 82 of 96, made strong magnets' net moments 14% too large on average, and gave moments to 13 of 22 that have no magnetic order. Its competing phases and elements may have used any of our builds. Put on one zero, their energies agreed within 0.13 meV per atom in nine of ten, but about one magnetic run in fifty ended in another state."}, "notes": ["The moments are spins alone, and a site's is that within a sphere whose radius is about 0.4 of its atom's shortest bond.", "A label such as Ni1 counts that element's sites, in the structure's order.", "Moments that are too large can reverse the polarisation's sign, as they do in iron.", "r²SCAN puts the magnetic metals Cr, Fe and Co too low in energy beside many of their compounds, so one that has been made can seem unstable, most of all where that element is among its competing phases.", "In our tests r²SCAN made most magnetic metals' net moments too large, a few by over half. A weak moment can be several times too large, and even a large one may not be real."], "caution": "Some of these results are doubtful; see the notes after them.", "structure": {"cell": {"a": 6.831, "c": 2.495}, "sites": [["Fe", "1a", 0, 0, 0], ["Ni", "3f", 0.3555, 0, 0], ["Ni", "3g", 0.7003, 0, 0.5], ["Zn", "2d", "1/3", "2/3", 0.5]], "relaxed_in": "r²SCAN", "starting_structure": "a calculated one from the Alexandria database"}, "values": {"magnetic_order": "ferromagnetic", "kind_of_order_is_decided_in_this_method": true, "net_moment_μB_per_formula_unit": 5.46, "magnetisation_T": 0.63, "site_moments_μB": {"Fe": 3.01, "Ni1": 0.41, "Ni2": 0.55}, "spin_polarisation_at_fermi_level_percent": -40, "list_of_orders": [{"order": "parallel spins", "energy_meV_per_magnetic_atom": 0}, {"order": "spins opposed in none of the Fe–Fe pairs at 2.49 Å and 1/3 at 6.83 Å", "energy_meV_per_magnetic_atom": 5.5}, {"order": "spins opposed in none of the Fe–Fe pairs at 2.49 Å and 2/3 at 6.83 Å", "energy_meV_per_magnetic_atom": 11.9}, {"order": "spins opposed in half of the Fe–Fe pairs at 2.49 Å and none at 6.83 Å", "energy_meV_per_magnetic_atom": 36}, {"order": "spins opposed in all of the Fe–Fe pairs at 2.49 Å and none at 6.83 Å", "energy_meV_per_magnetic_atom": 75}]}, "ground_state": {"method": "r²SCAN", "program": "dft", "energy_above_hull_meV_per_atom": 121}, "notes_on_the_results": {"notes": ["By their coarse meshes of k-points, the list's energies can be several meV off.", "The polarisation is averaged over about 0.1 eV, and is negative since it favours the minority spin.", "This is the lowest state found from nine collinear starts. The list's distances and energies, per magnetic atom, are from rougher runs with fewer k-points, on the structure relaxed from parallel spins. With the two compared states relaxed and with the full k-points, the best other state of short period (spins opposed in none of the pairs at 2.49 Å and 2/3 at 6.83 Å) lies 11.0 meV per magnetic atom higher. An order that turns over less often, as with two layers up and two down, or unevenly, as with one spin in four, lies closer to parallel spins, at +5.5 meV per magnetic atom with the full k-points, but isn't counted as the best other state. The list leaves out further states, from +44 up. The atoms that count as magnetic here are all of the Fe and half of the Ni."]}}